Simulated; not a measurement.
{"formula": "Ti3TaFe8", "space_group": "R3m", "property": "magnetocrystalline anisotropy and orbital moments", "method": {"name": "r²SCAN with spin–orbit coupling, in the projected form, by second variation, summed by tetrahedra, without the spins' canting", "program": "dft", "known_error": "On 20 ferromagnetic metals in our tests, given their measured structures and orders, it had the measured easy direction for 16 and the anisotropy constant within a factor of two for 10, but another order can reverse its sign. r²SCAN has no unique form for spins that can tilt. On 60 random magnets with small cells, in the DFT code but with smearing, older PAW data and coarser k-meshes, the spin–orbit part in its multicollinear form, which we trust less, differed from the projected form's by a median of 21%, and had the other sign for 6."}, "notes": ["The anisotropy field is 2K/M, the magnetic hardness is √(K/μ₀M²), and the bound on the energy product is for a coercivity as large as that field.", "With so heavy an element, second variation can be a third off a self-consistent result.", "The anisotropy is for 0 K, and includes the dipolar energy. We haven't tested the orbital moments against measurements.", "An element's sites are numbered as they come in the structure.", "The remaining notes are on the crystal's structure and ground state.", "r²SCAN puts the magnetic metals Cr, Fe and Co too low in energy beside many of their compounds, so one that has been made can seem unstable, most of all where that element is among its competing phases.", "r²SCAN can give a metal moments that are too large, or that the real one lacks, and can choose the wrong order."], "structure": {"cell": {"a": 4.829, "c": 23.66}, "sites": [["Ti", "3a", 0, 0, 0], ["Ti", "3a", 0, 0, 0.1246], ["Ti", "3a", 0, 0, 0.4984], ["Ta", "3a", 0, 0, 0.6239], ["Fe", "3a", 0, 0, 0.3118], ["Fe", "3a", 0, 0, 0.8117], ["Fe", "9b", 0.1667, 0.8333, 0.395], ["Fe", "9b", 0.1664, 0.8336, 0.8951]], "relaxed_in": "r²SCAN", "starting_structure": "a guess, made by putting other elements into another crystal's structure, and relaxing or resizing it with learned potentials"}, "values": {"anisotropy_constant_MJ_per_m3": 1.6, "anisotropy_energy_meV_per_magnetic_atom": 0.2, "easy_axis": "c", "direction_is_clear_of_the_k_point_error": true, "anisotropy_field_T": 3.9, "magnetic_hardness_parameter": 1.38, "bound_on_the_energy_product_kJ_per_m3": 211, "spin_magnetisation_T": 1.03, "orbital_moments_μB": {"spins along c": {"Ti1": -0.053, "Ti2": -0.022, "Ti3": -0.008, "Ta": 0.007, "Fe1": 0.06, "Fe2": 0.039, "Fe3": 0.041, "Fe4": 0.049}, "spins along a": {"Ti1": -0.034, "Ti2": -0.013, "Ti3": -0.027, "Ta": -0.002, "Fe1": 0.044, "Fe2": 0.044, "Fe3": 0.045, "Fe4": 0.048}}}, "ground_state": {"method": "r²SCAN", "program": "dft", "energy_above_hull_meV_per_atom": 2, "magnetic_order": "ferrimagnetic"}, "notes_on_the_results": {"notes": ["Spin–orbit coupling is added to the collinear state by second variation. In r²SCAN the spin moments within atomic spheres are Ti1 −0.92, Ti2 −1.05, Ti3 −0.96, Ta −0.59, Fe1 2.42, Fe2 2.47, Fe3 2.47, Fe4 2.44 μB. The magnetic atoms are taken to be those of Fe1, Fe2, Fe3 and Fe4.", "The easy axis is c. Spins at right angles to it, along a, cost 0.199 meV per magnetic atom more, so K = 1.60 MJ/m³, to within about 0.10 from the k-points and how they are summed.", "In meV per magnetic atom, the energy along a less that along c is made of +0.197 from spin–orbit coupling in second variation with smearing, +0.001 from removing the smearing and +0.000 from the dipolar fields between the atoms (without a sample's shape). Half the change in each element's spin–orbit energy is Ti −0.013, Ta +0.190, Fe +0.011. That splits what two elements cause together equally between them, and would add up to the first part if second order were exact.", "Orbital moments are means over a site's atoms, projected on orthogonalised (Löwdin) atomic orbitals, in second variation, and positive where parallel to the atom's spin.", "The dipolar part is summed over the spin density of the run without spin–orbit coupling. It leaves out each atom's field on itself, taking an atom to be all the points that lie nearest to it.", "In its projected form, r²SCAN sees the spin density only along the direction that is being tested, so a tilt of the spins away from that direction has no exchange field. Symmetry lets the spins cant when they lie along some of these directions. The projected form leaves out the energy of that canting, which can exceed the whole anisotropy, and reverse its sign.", "The finest k-mesh has 2,048 points. The directions' energies are summed on it by tetrahedra, which have no smearing but converge more slowly with the k-mesh. The density, the spin and orbital moments and the elements' shares have a Gaussian smearing of 0.1 eV. The PAW data and the cutoff, of 561 eV, are the defaults of the DFT code."]}, "run_times": {"this_property": ["r²SCAN single point (12 atoms, 256 k-points, spin-polarised): 36 s on 4 vCPUs (Intel Xeon).", "NumPy and SciPy, dipolar sum over the spin density: 7 s on 4 vCPUs (Intel Xeon).", "r²SCAN single point with force-theorem magnetic anisotropy, continued from the converged state (12 atoms, 256 k-points, 2,048-point k-mesh for the non-self-consistent bands, spin-polarised): 5.9 min on 4 vCPUs (Intel Xeon).", "Together these used 26 vCPU-minutes."]}}